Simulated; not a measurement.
{"formula": "Hg3MoSe2F6", "space_group": "P-1", "property": "electric field gradients and quadrupole couplings", "method": {"name": "r²SCAN+U (U = 2.7 eV on Mo)", "program": "dft", "known_error": "These runs use the DFT code's usual PAW data, as the ground state did."}, "notes": ["The gradients are for atoms at rest. Vzz is the tensor's principal value of largest size. A coupling is the size of eQVzz/h, for the isotope's tabulated quadrupole moment Q (Stone, IAEA, INDC(NDS)-0833, 2021). A site's number counts its element's sites in the structure's order.", "Spin–orbit coupling is left out, which can move the gradients at and beside Hg. In our tests it moved some heavy elements' by next to nothing, and Bi's in Bi₂Se₃ by over half.", "The gradients are those of the magnetic state, whose order, uneven filling of the orbitals or slight distortion can give a site a gradient or an asymmetry that the structure's symmetry forbids. Where it makes a site's atoms differ, the largest is given. An NQR line leaves out the hyperfine field of that order, which would split it.", "The remaining notes are on the crystal's structure and ground state.", "The gap in r²SCAN+U may be too narrow, but a U on Mo or W can also open a gap in a crystal that is really a metal.", "r²SCAN+U can choose the wrong magnetic order, or give one to a crystal that really has none.", "With a U, an order of the d orbitals can distort a crystal far more than it really does."], "caution": "Some of these results are doubtful; see the notes after them.", "values": {"sites": {"Hg1": {"Vzz_1e21_V_per_m2": -58.9, "asymmetry": 0.18, "Vzz_axis": "towards a neighbouring Se", "isotope": "201Hg", "quadrupole_coupling_size_MHz": 551, "highest_NQR_line_MHz": 277}, "Hg2": {"Vzz_1e21_V_per_m2": -55.2, "asymmetry": 0.3, "Vzz_axis": "towards a neighbouring Se", "isotope": "201Hg", "quadrupole_coupling_size_MHz": 517, "highest_NQR_line_MHz": 262}, "Hg3": {"Vzz_1e21_V_per_m2": -56.7, "asymmetry": 0.11, "Vzz_axis": "towards a neighbouring Se", "isotope": "201Hg", "quadrupole_coupling_size_MHz": 531, "highest_NQR_line_MHz": 266}, "Mo": {"Vzz_1e21_V_per_m2": -15.1, "asymmetry": 0.15, "isotope": "95Mo", "quadrupole_coupling_size_MHz": 8.01, "highest_NQR_line_MHz": 2.39}, "Se": {"Vzz_1e21_V_per_m2": -14.1, "asymmetry": 0.61}, "F1": {"Vzz_1e21_V_per_m2": 8.06, "asymmetry": 0.53}, "F2": {"Vzz_1e21_V_per_m2": -7.25, "asymmetry": 0.88}, "F3": {"Vzz_1e21_V_per_m2": 6.13, "asymmetry": 0.9}}}, "structure": {"cell": {"a": 4.856, "b": 7.139, "c": 7.594, "alpha": 117.8, "beta": 101.74, "gamma": 90.01}, "sites": [["Hg", "1a", 0, 0, 0], ["Hg", "1c", 0, 0.5, 0], ["Hg", "1f", 0.5, 0, 0.5], ["Mo", "1g", 0, 0.5, 0.5], ["Se", "2i", 0.3639, 0.8084, 0.1159], ["F", "2i", 0.2112, 0.3621, 0.6581], ["F", "2i", 0.2255, 0.777, 0.6578], ["F", "2i", 0.2341, 0.3994, 0.3008]], "relaxed_in": "r²SCAN+U (U = 2.7 eV on Mo)", "starting_structure": "a calculated one from the Alexandria database"}, "ground_state": {"method": "r²SCAN+U", "program": "dft", "energy_above_hull_meV_per_atom": 0, "magnetic_order": "ferromagnetic", "kind_of_order_is_decided_in_this_method": false}, "notes_on_the_results": {"notes": ["We haven't compared a gradient at Hg1, Hg2 and Hg3 with measurement, so the known error doesn't cover it.", "Where the asymmetry is near 1, Vzz's sign and axis say little.", "The remaining notes are on the crystal's structure and ground state.", "The crystal's relaxation began in space group C2/m with 12 atoms in the primitive cell, and didn't keep that symmetry.", "The magnetic order is undecided, since the lowest states are too close to rank with confidence.", "The gap depends on the order: in r²SCAN+U and on the same k-points, another state, with opposed spins and no net moment, has a gap that is 0.09 eV wider.", "The electrons with a U may settle in several states, and this is the lowest that a search found in this cell."]}, "run_times": {"this_property": ["r²SCAN+U single point with electric field gradients (12 atoms, 200 k-points, spin-polarised): 46 s on 16 vCPUs (Intel Xeon)."]}}